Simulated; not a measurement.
{"formula": "C5H16CdCl2O9P2", "space_group": "P-1", "property": "Bader charges", "method": {"name": "r²SCAN+rVV10, with Bader's analysis of the density", "program": "our DFT code", "known_error": "In our tests on over 100 crystals, our DFT code's and VASP's mean charges of an element differed by 0.01 e in the median, and by about 0.3 e at most, in perchlorates, where our DFT code's match a calculation with all the electrons."}, "notes": ["Sites are numbered by element in the order of the structure's list, and are given only where an element's atoms differ by 0.05 e or more.", "A Bader charge is not an oxidation state: in a salt it's usually smaller, and in an alloy it also counts how the atoms share the space.", "Our own script averages the atoms' charges, and gives any maximum of the density on a bond between two like atoms of a non-metal or metalloid to those atoms.", "The remaining notes are on the crystal's structure and ground state.", "The gap in r²SCAN+rVV10 is typically 20 to 30% too narrow, by our tests."], "structure": {"cell": {"a": 7.393, "b": 8.484, "c": 11.646, "alpha": 98.88, "beta": 98.37, "gamma": 90.35}, "sites": [["Cd", "1a", 0, 0, 0], ["Cd", "1e", 0.5, 0.5, 0], ["H", "2i", -0.0156, 0.3198, 0.0475], ["H", "2i", 0.0393, 0.3865, 0.6384], ["H", "2i", 0.0252, 0.8164, 0.5468], ["H", "2i", 0.0255, 0.8075, 0.7939], ["H", "2i", 0.0953, 0.8897, 0.4248], ["H", "2i", 0.1222, 0.5432, 0.4696], ["H", "2i", 0.1524, 0.6932, 0.0701], ["H", "2i", 0.1551, 0.3313, 0.9084], ["H", "2i", 0.1734, 0.4714, 0.8414], ["H", "2i", 0.1951, 0.9226, 0.8086], ["H", "2i", 0.2588, 0.818, 0.5308], ["H", "2i", 0.2593, 0.1303, 0.666], ["H", "2i", 0.3475, 0.926, 0.2254], ["H", "2i", 0.4319, 0.0374, 0.5895], ["H", "2i", 0.4549, 0.2419, 0.6504], ["H", "2i", 0.4863, 0.1749, 0.852], ["C", "2i", 0.0968, 0.6346, 0.4133], ["C", "2i", 0.1204, 0.8001, 0.4829], ["C", "2i", 0.3968, 0.3376, 0.2684], ["C", "2i", 0.4063, 0.1256, 0.6636], ["C", "2i", 0.4937, 0.9133, 0.223], ["P", "2i", 0.227, 0.4854, 0.224], ["P", "2i", 0.4484, 0.1912, 0.1404], ["O", "2i", 0.0418, 0.4028, 0.1916], ["O", "2i", 0.0406, 0.7388, 0.0336], ["O", "2i", 0.0644, 0.9199, 0.8138], ["O", "2i", 0.2318, 0.6201, 0.334], ["O", "2i", 0.244, 0.3868, 0.8727], ["O", "2i", 0.2716, 0.1187, 0.0759], ["O", "2i", 0.3034, 0.5612, 0.1321], ["O", "2i", 0.4305, 0.9346, 0.7977], ["O", "2i", 0.4291, 0.7237, 0.9233], ["Cl", "2i", 0.3085, 0.2345, 0.3729], ["Cl", "2i", 0.394, 0.5599, 0.6625]], "relaxed_in": "r²SCAN+rVV10", "starting_structure": "a measured one from the Crystallography Open Database"}, "values": {"mean_charges_e": {"Cd": 1.46, "H": 0.26, "C": 0.01, "P": 3.66, "O": -1.39, "Cl": -0.22}, "charges_of_unlike_sites_e": {"H1": 0.64, "H2": 0.04, "H3": 0.03, "H4": 0.63, "H5": 0.02, "H6": 0.03, "H7": 0.64, "H8": 0.63, "H9": 0.62, "H10": 0.64, "H11": 0.04, "H12": 0.02, "H13": 0.05, "H14": 0.01, "H15": 0.06, "H16": 0.07, "C1": 0.45, "C2": -0.01, "C3": -0.82, "C4": -0.01, "C5": 0.41, "O1": -1.53, "O2": -1.26, "O3": -1.23, "O4": -1.38, "O5": -1.23, "O6": -1.53, "O7": -1.52, "O8": -1.38, "O9": -1.51}, "mean_basin_volumes_Å3": {"Cd": 14.5, "H": 4.9, "C": 9.1, "P": 3.4, "O": 16.6, "Cl": 28.5}}, "ground_state": {"method": "r²SCAN+rVV10", "program": "our DFT code", "energy_above_hull_meV_per_atom": 158, "magnetic_order": "none"}, "run_times": {"this_property": ["Our DFT code, r²SCAN+rVV10 single point with Bader charges (70 atoms, 60 k-points): 43 s on 16 vCPUs (AMD EPYC)."]}}